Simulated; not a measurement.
{"formula": "Ni(IO3)2·2H2O", "space_group": "Pbca", "property": "effective masses", "method": {"name": "r²SCAN+rVV10 without spin–orbit coupling or phonons, as the bare bands' conductivity masses, averaged over each edge's carriers at 300 K", "program": "The DFT code and BoltzTraP2 26.3.1", "known_error": "We have no test on magnets or on bands as narrow as its holes', whose masses depend strongly on the functional, and whose real carriers often hop as small polarons."}, "notes": ["The layers lie in the ab plane.", "A carrier's mass is the harmonic mean over directions.", "The distance to the next band is the least at one k-point, among the states within 0.1 eV of the edge.", "Spin–orbit coupling on its heavy atoms can change the masses markedly.", "The moments are held in their order, which a real crystal may have lost at 300 K. Another order, even of nearly the same energy, can halve or double a heavy mass.", "Values are capped at 50 mₑ. A heavier mass is only rough, and the interpolation's noise can make it far too light.", "The remaining notes are on the crystal's structure and ground state.", "Without a U, the gap in r²SCAN+rVV10 of a compound with moments on an open d shell can be several times too narrow.", "r²SCAN+rVV10 can choose the wrong magnetic order, or give one to a crystal that really has none."], "values": {"electron_mass_mₑ": 0.66, "electron_masses_by_direction_mₑ": {"along b": 0.37, "along a": 0.92, "along c": 1.4}, "electron_mass_within_layers_mₑ": 0.53, "electron_density_of_states_mass_mₑ": 0.74, "effective_density_of_conduction_states_at_300_K_per_cm3": 1.6e+19, "conduction_bottom_at": "Γ", "distance_to_the_next_conduction_band_of_its_spin_eV": 0.23, "hole_mass_mₑ": 7.7, "hole_masses_by_direction_mₑ": {"along b": 3.6, "along a": 9.0, "along c": "over 50"}, "hole_mass_within_layers_mₑ": 5.2, "hole_density_of_states_mass_mₑ": 9.0, "effective_density_of_valence_states_at_300_K_per_cm3": 6.8e+20, "valence_top_at": "Γ", "distance_to_the_next_valence_band_of_its_spin_eV": 0.0}, "structure": {"cell": {"a": 6.508, "b": 9.049, "c": 11.988}, "sites": [["Ni", "4a", 0, 0, 0], ["H", "8c", 0.2491, 0.1053, 0.145], ["H", "8c", 0.2257, 0.0669, 0.6474], ["I", "8c", 0.2149, 0.7252, 0.8649], ["O", "8c", 0.0527, 0.2104, 0.9492], ["O", "8c", 0.1725, 0.2222, 0.7266], ["O", "8c", 0.1758, 0.5761, 0.3719], ["O", "8c", 0.2587, 0.0182, 0.0971]], "relaxed_in": "r²SCAN+rVV10", "starting_structure": "a calculated one from the Materials Project"}, "ground_state": {"method": "r²SCAN+rVV10", "program": "dft", "energy_above_hull_meV_per_atom": 0, "magnetic_order": "antiferromagnetic"}, "notes_on_the_results": {"notes": ["Holes, whose edge lies at Γ: 3.65 mₑ along b, 8.96 along a and 210 along c, with a harmonic mean of 7.69. Within the layers the mass runs from 3.65 mₑ along b to 8.96 along a, with a harmonic mean of 5.19. Their density-of-states mass, with all bands and valleys, is 9.05 mₑ. At the edge's own wavevector, the next band of its spin lies 0.01 eV lower. Among the states within 0.1 eV of the edge, that vertical distance falls to zero."]}, "run_times": {"this_property": ["r²SCAN+rVV10 single point with band energies, 8 runs (60 atoms, 60 k-points, spin-polarised): from 99 s (bands at 32 k-points) to 4.4 min (bands at 160 k-points) on 16 vCPUs, summing to 25 min.", "BoltzTraP2, band interpolation and Boltzmann transport (60 atoms, 26 bands, 618 irreducible k-points): 17 s on 4 vCPUs (Intel Xeon).", "Together these used 6.7 vCPU-hours."]}}